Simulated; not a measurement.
{"film": "amorphous In–Ga–Zn oxide (In:Ga:Zn = 1:2:1)", "defect": "one added H", "method": "Plane-wave PAW DFT in VASP 6.6.1, with the potentials In_d, Ga_d_GW, Zn, O and H, at 450 eV, in a periodic amorphous cell of about 72 metal atoms, made self-consistent at the one k-point (¼, ¼, ¼). Each run begins with a rough one in PBEsol, which in a charged cell gives a BRMIX warning, as it starts from neutral atoms. Every run is a single point at a structure that r²SCAN relaxed in our DFT code, in a cell that a learned potential had quenched. A defect's structure is a minimum from a search about one site. It needn't be the lowest there, nor its charge the stable one. The cell has one defect for about 100 O, and a uniform background cancels any charge. Its O are matched to the perfect film's by the least movement, which also names any vacant site, and a distance from the defect is from the nearest of that site and its H. The O K edge is the absorption of X-rays by one O's 1s electron, in the dipole approximation, as the mean of three polarisations. The cell is made self-consistent, without spin, with a whole 1s electron or half of one taken from that O and from the cell, in the meta-GGA r²SCAN or LAK. With that density held, the empty levels are found at four special k-points. A line's energy is its level, plus the cost in total energy of the whole hole in the same functional, plus one constant for each method, which puts crystalline ZnO's highest peak at 537.6 eV, the median of seven published spectra, which span 1.1 eV. Lines are Gaussians, 1 eV wide at half height, and there are no vibrations or excitations of a second electron. Everything is for 528 to 548 eV. The edge is where the cross-section first reaches 0.25 Mb, the mean energy is weighted by it, and a peak is a maximum that stands out by 3% of the highest. An initial-state shift is the depth of r²SCAN's 1s level with no hole, less the mean in the perfect cell. For that, the levels of the half of the atoms that lie furthest from the defect are aligned with the perfect cell's. The O is the hydroxyl's, or at a vacancy the one within 4 Å whose level the vacancy changes most, up or down. It's compared with the O at the same site of the perfect film. A film's spectrum would be the mean over all its O. The initial-state shifts aren't corrected for the charged defect's periodic images or background. In, Ga and Zn count as bonded to O within 2.65, 2.35 and 2.5 Å, and to H within 2.45, 2.2 and 2.25, and H to O within 1.3.", "film's_making": "The film is modelled by 8 cubic, periodic and stoichiometric cells of 171 atoms, with no surface and no hydrogen of their own. A learned potential cooled each from a melt, at 10 K/ps from 1,900 to 700 K, at no pressure. r²SCAN relaxed the cells to zero pressure, though a cube keeps a shear stress of about 1 GPa, and aged them: it put a vacancy (neutral, and +2) or a proton at each O, or a hydride beside each metal atom, relaxed, undid that and relaxed again, and kept any form that was over 0.04 eV lower with no O–O or metal–metal bond. A wider search can still find lower ones. A sputtered or ALD film isn't made so, and its structure may differ.", "known_errors": "At three sites in r²SCAN with a whole hole, a 3×3×3 mesh in place of the four k-points changed the cross-section by 1% on average, and moved the edge and peaks by at most 0.1 eV, though a faint peak can come or go. No larger cell was tried, and no second code has repeated a spectrum.", "lab_check": "Six measured peaks of crystalline β-Ga₂O₃, In₂O₃ and Mg(OH)₂ were compared with our nearest ones. On the scale that we had fixed beforehand, from the highest peaks of ZnO and MgO, r²SCAN's with a whole hole were 1.0 eV off on average, or 30% of the peaks' spacing, which misses our bar of 15%. That matched different peaks of MgO, so after seeing the spectra we set the scale here on ZnO alone. On it the miss is 0.5 eV (15%) with a whole hole in either functional, which is no fresh test. Half a hole does as well on the oxides, but gives no separate first peak in the hydroxide. The heights weren't checked, and we found no measured spectrum of a film like these or of a defect.", "series": "O K edges: added H atoms in amorphous In–Ga–Zn oxide (In:Ga:Zn = 1:2:1)", "cell": {"name": "cell 5, site 151", "atoms_with_no_defect": "In18 Ga36 Zn18 O99", "side_Å": 13.03, "film's_density_g/cm³": 5.66}, "charge": "+1", "hydrogen_is": "a hydroxyl", "atoms_within_4_Å_of_the_defect_or_described_below,_by_their_numbers_in_this_cell,_xyz_in_Å": "H 171: 0.00 0.00 0.00; O 120: -0.71 -0.44 -0.53; O 139: 1.02 0.74 1.18; Zn 69: -0.61 1.90 0.95; Zn 66: -0.63 -0.43 -2.50; Ga 29: -2.59 -0.59 -0.02; Ga 44: -0.37 -2.74 -0.08; O 151: -0.07 -2.24 1.66; O 123: -2.49 1.14 0.64; In 17: 1.58 -1.05 2.15; O 73: 0.73 -2.46 -1.50; Ga 38: 2.26 -1.10 -1.76; O 104: 1.21 -0.07 -2.93; O 136: 2.80 -1.54 0.06; O 78: -0.48 3.15 -0.54; O 75: -2.21 -2.53 -0.21; In 14: 2.60 2.20 1.36; O 146: -1.44 2.35 2.65; Zn 71: -1.08 2.81 -2.44; O 122: 2.70 2.67 -0.84; O 99: -1.67 1.21 -3.40; O 74: -3.68 -0.49 -1.48", "O": "atom 120", "is": "a hydroxyl's O", "neighbours_(and_how_many_O_each_metal_has)": "Ga at 1.95 Å (5 O), Zn at 1.97 Å (4 O); H at 0.990 Å", "from_the_defect_Å": 0.99, "in_the_perfect_film": "Ga at 1.93 Å (5 O), Ga at 1.95 Å (4 O), Zn at 1.98 Å (4 O), Zn at 2.16 Å (5 O)", "moved_from_there_Å": 0.18, "initial-state_shift_in_r²SCAN_eV": 0.6, "of_which_the_change_from_the_perfect_film_eV": 0.65, "absorption_in_the_perfect_film": {"cross-section_in_Mb_at_every_0.5_eV_from_528_eV": {"r²SCAN, whole hole": "0.00 0.00 0.00 0.00 0.00 0.00 0.01 0.04 0.12 0.23 0.38 0.53 0.74 0.99 1.21 1.26 1.07 0.88 0.88 0.91 0.88 0.83 0.73 0.63 0.56 0.54 0.51 0.48 0.46 0.47 0.47 0.44 0.41 0.38 0.31 0.30 0.31 0.32 0.34 0.36 0.35", "r²SCAN, half a hole": "0.00 0.00 0.00 0.00 0.00 0.01 0.04 0.08 0.15 0.23 0.31 0.43 0.60 0.78 1.03 1.25 1.17 1.05 1.04 1.03 1.07 1.07 1.00 0.88 0.79 0.73 0.69 0.65 0.64 0.61 0.57 0.54 0.51 0.42 0.38 0.39 0.38 0.39 0.41 0.40 0.39", "LAK, whole hole": "0.00 0.00 0.00 0.00 0.00 0.00 0.01 0.05 0.13 0.24 0.40 0.55 0.73 0.95 1.16 1.20 1.02 0.86 0.87 0.88 0.85 0.79 0.69 0.60 0.54 0.52 0.50 0.47 0.44 0.45 0.45 0.43 0.41 0.36 0.30 0.30 0.31 0.31 0.33 0.35 0.34"}, "peaks_in_eV_(and_Mb)": {"r²SCAN, whole hole": "535.3 (1.28), 537.4 (0.91)", "r²SCAN, half a hole": "535.6 (1.26), 538.2 (1.08)", "LAK, whole hole": "535.3 (1.22)"}, "edge_eV": {"r²SCAN, whole hole": 532.58, "r²SCAN, half a hole": 532.64, "LAK, whole hole": 532.53}, "mean_energy_eV": {"r²SCAN, whole hole": 538.77, "r²SCAN, half a hole": 539.18, "LAK, whole hole": 538.75}}, "absorption_with_the_defect": {"cross-section_in_Mb_at_every_0.5_eV_from_528_eV": {"r²SCAN, whole hole": "0.00 0.00 0.00 0.00 0.00 0.00 0.00 0.00 0.01 0.03 0.09 0.18 0.30 0.43 0.59 0.79 1.02 1.09 0.98 0.91 0.95 0.96 1.01 1.20 1.19 0.97 0.87 0.81 0.71 0.60 0.54 0.49 0.43 0.36 0.32 0.28 0.25 0.26 0.30 0.32 0.34", "r²SCAN, half a hole": "0.00 0.00 0.00 0.00 0.00 0.00 0.00 0.01 0.02 0.06 0.11 0.17 0.24 0.32 0.46 0.64 0.82 0.89 0.81 0.75 0.76 0.75 0.88 1.17 1.30 1.18 1.13 1.19 1.12 1.04 0.99 0.84 0.67 0.53 0.42 0.33 0.32 0.35 0.37 0.39 0.41", "LAK, whole hole": "0.00 0.00 0.00 0.00 0.00 0.00 0.00 0.00 0.01 0.03 0.09 0.18 0.30 0.45 0.58 0.75 0.96 1.05 0.98 0.91 0.94 0.96 0.99 1.14 1.14 0.96 0.86 0.80 0.71 0.59 0.52 0.48 0.42 0.37 0.33 0.29 0.25 0.26 0.30 0.32 0.33"}, "peaks_in_eV_(and_Mb)": {"r²SCAN, whole hole": "536.4 (1.10), 539.7 (1.24)", "r²SCAN, half a hole": "536.4 (0.89), 539.9 (1.30), 541.5 (1.19)", "LAK, whole hole": "536.4 (1.05), 539.7 (1.18)"}, "edge_eV": {"r²SCAN, whole hole": 533.82, "r²SCAN, half a hole": 534.06, "LAK, whole hole": 533.82}, "mean_energy_eV": {"r²SCAN, whole hole": 539.68, "r²SCAN, half a hole": 540.42, "LAK, whole hole": 539.69}}, "change_from_the_perfect_film_eV": {"edge": {"r²SCAN, whole hole": 1.23, "r²SCAN, half a hole": 1.42, "LAK, whole hole": 1.29}, "mean energy": {"r²SCAN, whole hole": 0.91, "r²SCAN, half a hole": 1.25, "LAK, whole hole": 0.94}}, "run_times": ["r²SCAN ground state, with core levels and field gradients, in VASP, 2 runs (171 to 172 atoms): 551 to 1,101 s each on 16 vCPUs (AMD EPYC).", "r²SCAN single point with a core hole, and its absorption at that density, in VASP, 2 runs (171 to 172 atoms): 2,338 to 5,205 s each on 16 vCPUs (AMD EPYC).", "r²SCAN single point with half a core hole, and its absorption at that density, in VASP, 2 runs (171 to 172 atoms): 2,336 to 2,614 s each on 16 vCPUs (AMD EPYC).", "LAK single point with a core hole, and its absorption at that density, in VASP, 2 runs (171 to 172 atoms): 2,646 to 3,672 s each on 16 vCPUs (Intel Xeon).", "LAK ground state, with core levels and field gradients, in VASP, 2 runs (171 to 172 atoms): 712 to 1,057 s each on 16 vCPUs (AMD EPYC, Intel Xeon)."]}